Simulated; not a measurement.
{"formula": "La2CrO6", "space_group": "C2/c", "property": "pair of antisites", "of": {"defect": "Cr and La on each other's sites", "ends_as": "another defect, in which an exchanged atom lies far from the site that it was given", "charge": 0}, "method": {"name": "r²SCAN supercell, relaxed in a fixed cell", "program": "dft", "known_error": "It wasn't checked against measurement; in our tests larger cells changed it by up to 0.52 eV, and may change it by more where the two atoms aren't neighbours or leave their sites."}, "notes": ["Two nearby atoms of unlike elements, from among Cr and La, were exchanged in a supercell of 108 atoms that repeats every 11.4 Å, and all atoms were relaxed in the fixed cell.", "Only the neutral defect was calculated, though in a crystal with a gap a charged one may cost less.", "The remaining notes are on the crystal's structure and ground state.", "The gap in r²SCAN is typically 20 to 30% too narrow, by our tests."], "caution": "Some of these results are doubtful; see the notes after them.", "values": {"energy_to_exchange_two_nearby_atoms_eV": 5.45}, "structure": {"cell": {"a": 14.443, "b": 4.403, "c": 8.447, "beta": 107.29}, "sites": [["La", "8f", 0.1697, 0.0077, 0.0847], ["Cr", "4e", 0, 0.4581, 0.25], ["O", "8f", 0.0013, 0.2368, 0.4074], ["O", "8f", 0.0978, 0.3329, 0.7976], ["O", "8f", 0.2437, 0.4791, 0.622]], "relaxed_in": "r²SCAN", "starting_structure": "a measured one from the Crystallography Open Database"}, "ground_state": {"method": "r²SCAN", "program": "dft", "energy_above_hull_meV_per_atom": 0, "magnetic_order": "none"}, "notes_on_the_results": {"notes": ["The cheapest pair is Cr–La (3.75 Å), whose exchange takes 5.45 eV.", "The exchanged Cr ends 1.0 Å from the site that it was given, so the energy is that of what the swap turns into, and not of a plain pair of antisites. The distances that shorten by 0.4 Å or more, to under 3.6 Å, are 1 Cr–O from 2.67 to 1.57 Å, 1 La–O from 2.74 to 2.31 Å, 2 Cr–O from 2.40 to 1.79 Å, 1 Cr–O from 2.48 to 1.79 Å, 1 La–O from 3.28 to 2.45 Å, 1 Cr–O from 2.44 to 1.93 Å and 21 more, which may include new bonds. In all, 1 Cr, 1 La and 3 O move by 0.8 to 2.2 Å.", "The crystal's gap in r²SCAN is 2.26 eV, and the swap leaves 6.0 electrons in it, about 0.4 eV above the valence band, and 2.0 empty states in it, about 1.7 eV above the valence band. Further filled levels lie up to about 0.2 eV above the valence band.", "A learned potential (PET-OMat) gave DFT its first guesses. It also pushed the atoms around this pair to look for other minima, and the lowest that it reached in that way led DFT to a higher form. Also relaxed: Cr–La (3.93 Å), 0.05 eV higher; Cr–La (3.75 Å) from a pushed guess, 0.22 eV higher; Cr–La (3.98 Å), 0.34 eV higher. A further pair was relaxed only with that potential, which puts Cr–La (3.73 Å) higher, though it can misrank them."]}, "run_times": {"this_property": ["The learned potential PET-OMat, relaxations of a supercell with an antisite pair (108 atoms, 4 defect positions): 4.5 min on 16 vCPUs (AMD EPYC).", "r²SCAN relaxation in a fixed cell, 6 runs (108 atoms, 4 k-points): from 48 s (6 steps) to 2.0 min (13 steps) on 16 vCPUs (AMD EPYC), summing to 8.8 min.", "r²SCAN single point, 12 runs (108 atoms): from 60 s to 85 s (both of those: 4 k-points, spin-polarised) on 16 vCPUs, summing to 14 min.", "r²SCAN single point, 2 runs (18 atoms): 16 s (72 k-points) and 16 s (24 k-points) on 4 vCPUs (AMD EPYC).", "Together these used 7.3 vCPU-hours.", "Its runs, timed or not, include those on the perfect crystal."]}}